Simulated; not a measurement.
{"material": "amorphous SiO₂/largely crystalline HfO₂ with an oxide layer of 75% Po and 25% Lu", "family": "dipole layers between amorphous silica and largely crystalline hafnia", "design": {"dopant": "Lu", "codopant": "Po", "share": 75}, "added_cations_1e14_per_cm2": {"Lu": 1.81, "Po": 5.44}, "method": "Learned potentials made this structure. NEP89 quenched the two films, and PET-MAD relaxed them, and then, with every mass set to 25 u, melted the middle of the stack at 5000 K, held it at 3200 K for 4.5 ps, cooled it to 1400 K in 9 ps and then to 100 K, and relaxed it. r²SCAN at 500 eV (PAW, Γ point, dipole correction) then relaxed it for up to 12 steps, towards 0.12 eV/Å. Atoms tagged 0 stayed where the potentials put them, and those tagged 2 moved as one body. The undoped stacks' and crystalline oxides' values were calculated beforehand in the DFT code, with the same PAW files. A threshold shift is the vacuum step of a blank, which is the same stack with a layer of HfO₂, less this stack's.", "check_against_measurements": "This method missed its check: for six elements, differences between mean shifts were 0.32 V off, where 0.25 was allowed and predicting no change gives 0.44. That supports a large change's direction, and not its size. The other quantities are unchecked. No measured shift was compared for Lu. No measured shift was compared for Po.", "limits": "There is no silicon channel, gate metal or fixed charge, and the layer was put at the interface by hand. The potentials have no explicit long-range electrostatics. PET-MAD's energies favour large dipoles more than r²SCAN's do, so it probably exaggerates differences between layers. The slab's free faces can set its gap. The melt's height is fixed by an assumed volume for each oxide, which the added thickness mostly repeats.", "note": "This is one small glass. Its step scatters from glass to glass by 0.6 to 1.2 V, depending on the layer, so only the mean of many is a prediction. A state's shares are as the DFT code divides it among the atoms, and another division would give other shares.", "zero_of_the_shifts": "The blank only adds HfO₂ to HfO₂, which should shift nothing, yet its vacuum step lies 0.26 ± 0.05 V from that of the stack with no layer, for an unknown cause. So the zero of these shifts is unsure by about that much, and those from the blank were mostly more negative than the measured ones.", "threshold_shift_of_all_cells_V": {"mean": -0.796, "standard_error": 0.071, "cells": 125, "mean_from_the_stack_with_no_layer": -0.527}, "r2SCAN": {"vacuum_step_hafnia_less_silica_eV": -0.718, "slab_gap_eV": 2.71, "highest_filled_state_shares": {"Si": 0.0, "O": 0.96, "Hf": 0.04, "Lu": 0.0, "Po": 0.0}, "lowest_empty_state_shares": {"Si": 0.01, "O": 0.48, "Hf": 0.09, "Lu": 0.0, "Po": 0.43}, "threshold_shift_V": -1.066, "largest_force_left_eV_per_angstrom": 0.079, "dopants": {"Lu": {"effective_coordination_number": 5.54, "oxygen_bond_angstrom": 2.231, "share_of_its_oxygens_on_Si": 0.33, "share_of_its_oxygens_on_Hf": 0.92}, "Po": {"effective_coordination_number": 3.5, "oxygen_bond_angstrom": 2.085, "share_of_its_oxygens_on_Si": 0.36, "share_of_its_oxygens_on_Hf": 0.73}}, "Si_O_Si_bridges": 38, "oxygens_on_one_Si": 20, "O_O_bonds": 0}, "structure_from_the_learned_potentials": {"cell_angstrom": [10.5, 10.5, 30.0], "elements": "Si Si Si O O Si O Si O O O O O Si O Si O Si O O O Si O O Si O O O O O Si Si Si O Si Si O Si O O O O Si O Si O O O O O Si Si O O O Si Si O O O Si O O Si O O O O O O O O O O Hf O Hf Hf Hf O O Hf O O O O O O Hf Hf O Hf Hf O O Hf Hf O O Hf Hf Hf O O O Hf O Hf O Hf Hf O O O O O Hf O O Hf O O O O O O O O O O Hf O O O O O Hf O O Hf O O O Hf O Lu O O O Po O O O Po Po O Po O Lu Po O Po O O O O O", "tags": "01111111100001010101110111110010001100111110011111000000000100001001011121112222112112211221212212122121211122121112112211112121121122212122222111111111111111111111111", "positions_angstrom": [[6.223, 4.49, 6.797], [5.905, 4.67, 9.686], [9.433, 1.733, 10.883], [2.367, 9.703, 11.18], [6.373, 8.55, 13.361], [1.654, 4.922, 11.236], [1.06, 4.812, 9.703], [0.016, 7.182, 12.169], [9.225, 6.203, 11.91], [4.187, 0.811, 6.146], [7.568, 8.087, 6.248], [6.368, 3.982, 8.325], [7.666, 4.291, 6.049], [4.535, 3.903, 12.049], [9.73, 7.758, 7.729], [3.321, 0.289, 11.92], [4.166, 2.169, 8.34], [0.249, 2.938, 17.34], [9.373, 4.705, 7.983], [0.126, 0.627, 10.665], [6.287, 9.574, 18.722], [0.276, 7.321, 17.725], [4.89, 8.663, 6.601], [6.75, 4.278, 15.165], [4.936, 8.326, 12.596], [6.908, 5.837, 10.346], [5.119, 7.788, 11.098], [6.879, 9.877, 11.02], [3.679, 10.112, 8.44], [10.27, 10.38, 7.457], [7.407, 0.017, 9.609], [9.988, 9.17, 8.471], [6.169, 7.696, 7.057], [6.127, 0.39, 8.622], [5.8, 6.99, 9.892], [3.192, 7.286, 14.837], [9.416, 6.224, 5.7], [9.2, 7.764, 6.194], [9.72, 3.205, 10.29], [3.233, 4.491, 11.29], [8.937, 1.718, 12.451], [0.972, 4.052, 12.371], [0.872, 9.653, 10.633], [8.571, 9.499, 9.148], [10.389, 3.931, 8.996], [4.765, 5.829, 9.348], [8.119, 1.396, 9.987], [10.032, 7.403, 16.339], [1.405, 6.501, 11.652], [4.518, 9.907, 12.62], [9.216, 4.729, 6.353], [3.746, 9.859, 6.82], [6.428, 7.874, 8.68], [5.076, 3.48, 6.191], [2.205, 9.547, 6.279], [0.645, 10.102, 6.123], [0.906, 2.618, 6.454], [0.977, 9.071, 9.091], [0.717, 1.18, 5.652], [5.6, 3.597, 10.832], [3.995, 2.358, 6.72], [5.842, 6.102, 6.759], [2.51, 2.918, 6.328], [4.596, 0.791, 9.103], [4.17, 0.981, 10.667], [0.59, 2.769, 8.074], [10.373, 3.712, 5.777], [10.464, 7.448, 13.746], [10.183, 8.895, 5.428], [3.803, 7.511, 13.372], [1.248, 1.675, 17.213], [5.114, 4.917, 13.187], [9.908, 4.581, 22.749], [4.671, 0.372, 20.884], [7.395, 2.864, 16.579], [4.983, 4.568, 17.166], [1.159, 0.446, 23.042], [6.408, 8.354, 24.139], [2.904, 3.108, 24.142], [6.408, 9.828, 22.75], [4.685, 5.745, 20.905], [8.733, 4.582, 19.314], [6.407, 1.856, 22.557], [10.058, 3.148, 18.82], [7.013, 1.569, 18.178], [4.656, 1.811, 24.515], [1.158, 1.816, 24.515], [8.517, 5.988, 20.777], [6.593, 10.415, 16.857], [9.908, 3.11, 24.142], [2.909, 9.831, 22.756], [10.163, 7.307, 20.479], [6.405, 3.107, 24.141], [0.985, 4.32, 16.847], [1.158, 7.064, 24.515], [9.911, 8.359, 24.144], [5.174, 4.587, 19.249], [2.908, 1.858, 22.556], [8.096, 0.85, 20.82], [4.658, 0.444, 23.041], [4.655, 5.693, 23.035], [9.005, 8.221, 14.907], [6.411, 7.105, 22.553], [1.084, 5.802, 20.94], [8.154, 1.812, 24.513], [9.519, 1.415, 14.445], [7.435, 8.701, 16.222], [2.856, 9.966, 20.38], [8.159, 7.061, 24.508], [1.157, 5.698, 23.039], [6.236, 1.72, 20.215], [1.154, 4.258, 24.568], [4.744, 10.091, 16.332], [9.443, 2.598, 16.359], [7.042, 3.676, 19.999], [4.656, 4.252, 24.563], [2.903, 5.169, 16.862], [0.992, 0.332, 20.768], [9.914, 1.86, 22.558], [2.908, 8.357, 24.142], [8.838, 8.897, 20.526], [8.71, 9.903, 13.651], [7.84, 6.579, 14.58], [5.656, 1.993, 15.875], [8.156, 4.254, 24.564], [1.68, 8.269, 20.526], [9.91, 9.831, 22.755], [7.789, 4.67, 17.567], [10.469, 8.613, 18.66], [6.407, 4.578, 22.75], [2.845, 6.576, 20.426], [1.888, 7.022, 17.662], [4.659, 7.059, 24.508], [2.906, 7.108, 22.555], [9.918, 7.11, 22.556], [0.832, 2.316, 14.55], [8.156, 5.693, 23.037], [4.678, 2.764, 19.625], [2.905, 4.58, 22.753], [8.158, 0.443, 23.042], [4.66, 9.501, 24.566], [8.156, 9.503, 24.567], [1.16, 9.506, 24.572], [4.891, 3.438, 14.763], [4.15, 8.266, 20.046], [0.913, 4.43, 14.38], [2.44, 0.908, 13.092], [4.358, 6.727, 15.896], [9.281, 4.012, 14.153], [9.676, 0.068, 19.696], [2.128, 6.11, 15.006], [0.224, 10.395, 15.071], [3.212, 5.244, 18.894], [7.931, 5.093, 13.142], [2.031, 0.858, 15.289], [10.395, 8.621, 11.413], [6.28, 8.05, 20.097], [7.838, 0.997, 15.507], [6.537, 6.146, 16.431], [3.717, 8.69, 17.397], [2.744, 10.143, 18.411], [6.903, 0.033, 12.946], [4.537, 2.547, 12.975], [3.054, 3.724, 15.392], [10.049, 6.181, 18.697], [6.162, 6.616, 18.639], [2.686, 8.694, 15.543]]}, "structure_after_r2SCAN": {"cell_angstrom": [10.5, 10.5, 30.0], "elements": "Si Si Si O O Si O Si O O O O O Si O Si O Si O O O Si O O Si O O O O O Si Si Si O Si Si O Si O O O O Si O Si O O O O O Si Si O O O Si Si O O O Si O O Si O O O O O O O O O O Hf O Hf Hf Hf O O Hf O O O O O O Hf Hf O Hf Hf O O Hf Hf O O Hf Hf Hf O O O Hf O Hf O Hf Hf O O O O O Hf O O Hf O O O O O O O O O O Hf O O O O O Hf O O Hf O O O Hf O Lu O O O Po O O O Po Po O Po O Lu Po O Po O O O O O", "tags": "01111111100001010101110111110010001100111110011111000000000100001001011121112222112112211221212212122121211122121112112211112121121122212122222111111111111111111111111", "positions_angstrom": [[6.223, 4.49, 6.797], [5.958, 4.661, 9.701], [9.438, 1.76, 10.823], [2.394, 9.747, 11.166], [6.437, 8.472, 13.323], [1.772, 4.951, 11.177], [1.113, 4.768, 9.681], [0.231, 7.213, 12.09], [9.429, 6.236, 11.904], [4.187, 0.811, 6.146], [7.568, 8.087, 6.248], [6.368, 3.982, 8.325], [7.666, 4.291, 6.049], [4.635, 3.868, 12.052], [9.73, 7.758, 7.729], [3.387, 0.279, 11.92], [4.166, 2.169, 8.34], [0.455, 2.958, 17.337], [9.373, 4.705, 7.983], [0.157, 0.673, 10.644], [6.364, 9.563, 18.47], [0.658, 7.458, 17.692], [4.89, 8.663, 6.601], [6.944, 4.393, 15.116], [4.984, 8.309, 12.578], [6.964, 5.843, 10.333], [5.158, 7.789, 11.078], [6.922, 9.957, 11.038], [3.679, 10.112, 8.44], [10.27, 10.38, 7.457], [7.419, 0.037, 9.595], [9.988, 9.17, 8.471], [6.169, 7.696, 7.057], [6.127, 0.39, 8.622], [5.832, 6.973, 9.886], [3.342, 7.351, 14.879], [9.416, 6.224, 5.7], [9.2, 7.764, 6.194], [9.719, 3.256, 10.303], [3.317, 4.398, 11.268], [8.944, 1.782, 12.379], [1.074, 4.222, 12.403], [0.906, 9.701, 10.606], [8.571, 9.499, 9.148], [10.389, 3.931, 8.996], [4.797, 5.801, 9.38], [8.165, 1.421, 9.884], [10.545, 7.539, 16.25], [1.588, 6.567, 11.461], [4.582, 9.885, 12.593], [9.216, 4.729, 6.353], [3.746, 9.859, 6.82], [6.428, 7.874, 8.68], [5.076, 3.48, 6.191], [2.205, 9.547, 6.279], [0.645, 10.102, 6.123], [0.906, 2.618, 6.454], [0.977, 9.071, 9.091], [0.717, 1.18, 5.652], [5.705, 3.57, 10.841], [3.995, 2.358, 6.72], [5.842, 6.102, 6.759], [2.51, 2.918, 6.328], [4.596, 0.791, 9.103], [4.204, 0.998, 10.672], [0.59, 2.769, 8.074], [10.373, 3.712, 5.777], [10.81, 7.496, 13.664], [10.183, 8.895, 5.428], [3.841, 7.516, 13.365], [1.387, 1.643, 17.206], [5.203, 4.924, 13.155], [10.204, 4.703, 22.605], [5.007, 0.45, 20.743], [7.646, 2.996, 16.538], [5.242, 4.673, 17.101], [1.455, 0.568, 22.898], [6.704, 8.477, 23.995], [3.2, 3.23, 23.997], [6.704, 9.95, 22.605], [4.982, 5.916, 20.764], [9.026, 4.726, 19.244], [6.703, 1.978, 22.412], [10.272, 3.195, 18.81], [7.371, 1.625, 18.1], [4.952, 1.934, 24.37], [1.453, 1.938, 24.37], [8.764, 6.149, 20.658], [6.866, 10.568, 16.739], [10.203, 3.232, 23.997], [3.205, 9.953, 22.611], [10.439, 7.477, 20.381], [6.7, 3.229, 23.996], [1.232, 4.323, 16.876], [1.453, 7.186, 24.37], [10.206, 8.481, 23.999], [5.46, 4.684, 19.177], [3.204, 1.981, 22.412], [8.406, 0.955, 20.696], [4.953, 0.567, 22.896], [4.951, 5.815, 22.89], [9.493, 8.436, 14.882], [6.706, 7.227, 22.408], [1.342, 5.93, 20.792], [8.449, 1.934, 24.368], [9.66, 1.554, 14.289], [7.933, 8.997, 16.13], [3.148, 10.089, 20.258], [8.454, 7.184, 24.364], [1.452, 5.82, 22.894], [6.556, 1.848, 20.157], [1.449, 4.381, 24.423], [5.113, 10.034, 16.026], [9.663, 2.666, 16.336], [7.347, 3.802, 19.906], [4.952, 4.375, 24.418], [3.146, 5.194, 16.888], [1.284, 0.465, 20.618], [10.209, 1.983, 22.413], [3.204, 8.479, 23.997], [9.055, 9.011, 20.303], [8.86, 9.937, 13.503], [8.241, 6.702, 14.635], [5.866, 2.092, 15.941], [8.452, 4.376, 24.419], [1.935, 8.413, 20.45], [10.206, 9.953, 22.61], [8.061, 4.795, 17.497], [10.834, 8.793, 18.546], [6.702, 4.7, 22.605], [3.093, 6.691, 20.264], [2.262, 7.077, 17.816], [4.955, 7.182, 24.364], [3.202, 7.23, 22.41], [10.214, 7.232, 22.411], [1.02, 2.329, 14.536], [8.452, 5.815, 22.892], [5.0, 2.848, 19.513], [3.2, 4.703, 22.608], [8.453, 0.565, 22.897], [4.955, 9.624, 24.422], [8.452, 9.625, 24.422], [1.456, 9.629, 24.427], [5.088, 3.49, 14.762], [4.413, 8.369, 19.923], [1.118, 4.459, 14.433], [2.552, 0.884, 13.136], [4.592, 6.834, 15.861], [9.452, 3.997, 14.121], [9.978, 0.207, 19.573], [2.309, 6.157, 15.122], [0.284, 10.409, 15.027], [3.466, 5.175, 18.888], [8.169, 5.236, 13.194], [2.12, 0.821, 15.296], [10.46, 8.657, 11.394], [6.522, 8.155, 19.997], [8.0, 1.205, 15.31], [6.786, 6.238, 16.361], [4.142, 8.825, 17.32], [3.151, 10.288, 18.277], [6.994, -0.056, 12.983], [4.687, 2.529, 13.014], [3.259, 3.751, 15.401], [10.313, 6.345, 18.598], [6.423, 6.732, 18.544], [2.857, 8.756, 15.59]]}, "run_times": ["melt and quench of 2 cells with the learned potential PET-MAD, 64 runs (167 atoms): 2,198 to 5,566 s each on 4 vCPUs (AMD EPYC, Intel Xeon).", "r²SCAN relaxation, 126 runs (167 atoms): 464 to 2,508 s each on 16 vCPUs (AMD EPYC, Intel Xeon).", "HSE06 single point, 4 runs (167 atoms): 649 to 1,400 s each on 16 vCPUs (AMD EPYC, Intel Xeon)."]}